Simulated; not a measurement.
{"material": "amorphous Hf₅₅Mg₄₀La₅ oxide", "nominal_atomic_percent": {"Hf": 21.36, "La": 1.94, "Mg": 15.53, "O": 61.17}, "how_its_cells_were_made": "The learned potential PET-MAD-S 1.6 cooled 6 melts of about 100 atoms (starting temperature 4300 to 4500 K) at 96 to 99 K/ps, with its pressure corrected to DFT's, to 45% of their starting temperature, and then to 300 K in a few ps. VASP, in r²SCAN+rVV10 without spin, then relaxed each glass's atoms and volume at 0 K. Springs kept the hot anions from pairing. So fast a quench leaves more disorder than a real glass has, and the composition may really crystallise or unmix.", "cell": "Number 5 of 6. One cell's values scatter about the glass's.", "atoms_in_the_cell": {"Hf": 22, "La": 2, "Mg": 16, "O": 63}, "structure": {"method": "A learned potential's quench, last relaxed in r²SCAN+rVV10 by our DFT code.", "cubic_cell_side_angstrom": 10.825, "positions_angstrom": {"Hf": [[10.73, 9.32, 1.55], [8.96, 3.68, 3.59], [6.76, 9.03, 2.55], [3.69, 9.75, 8.18], [9.01, 8.74, 4.75], [2.82, 5.31, 6.09], [8.79, 0.69, 1.5], [5.7, 6.1, 1.01], [10.63, 5.37, 8.77], [6.42, 9.26, 9.93], [7.03, 1.23, 4.73], [8.66, 3.51, 10.7], [1.01, 2.41, 1.74], [5.72, 3.86, 9.38], [10.21, 5.59, 5.66], [3.7, 8.75, 5.2], [5.09, 3.74, 4.13], [3.19, 9.15, 1.92], [0.31, 8.44, 7.04], [3.47, 1.98, 6.7], [1.18, 0.03, 4.13], [1.5, 7.52, 10.46]], "La": [[0.55, 1.33, 9.21], [1.3, 6.19, 2.94]], "Mg": [[3.71, 3.58, 1.05], [8.96, 6.28, 1.22], [4.42, 6.95, 9.32], [2.82, 4.62, 9.08], [5.64, 6.76, 4.15], [8.96, 10.74, 6.84], [7.93, 6.38, 8.85], [4.14, 0.96, 3.31], [8.63, 3.36, 7.28], [5.77, 1.3, 1.23], [5.4, 6.45, 6.99], [6.6, 1.27, 8.21], [6.44, 9.31, 6.77], [1.46, 2.96, 4.6], [3.66, 1.03, 10.32], [9.31, 9.25, 9.21]], "O": [[0.05, 0.42, 2.37], [4.89, 2.5, 10.63], [5.07, 2.6, 7.85], [8.5, 1.56, 3.34], [7.86, 1.63, 6.62], [8.97, 4.35, 1.68], [2.02, 4.16, 1.94], [7.05, 10.22, 0.83], [5.03, 10.74, 9.39], [4.76, 2.63, 2.47], [2.2, 1.59, 3.13], [7.52, 3.0, 8.98], [10.79, 7.73, 9.0], [2.26, 9.01, 6.63], [9.03, 5.53, 7.41], [7.55, 2.0, 0.73], [2.87, 8.21, 9.24], [7.93, 8.03, 9.75], [2.72, 7.23, 1.28], [3.2, 10.16, 3.88], [5.41, 7.93, 5.73], [10.18, 3.38, 8.82], [10.43, 10.24, 5.24], [7.25, 7.18, 1.59], [1.14, 4.87, 4.95], [6.13, 0.12, 3.18], [10.58, 10.28, 8.01], [5.03, 1.77, 5.08], [4.24, 5.11, 10.45], [3.63, 5.94, 7.8], [5.19, 7.89, 0.1], [9.76, 10.29, 0.05], [10.11, 2.12, 0.5], [1.6, 9.48, 0.44], [2.37, 3.51, 7.54], [10.69, 7.33, 1.15], [7.62, 10.19, 5.38], [9.54, 3.7, 5.58], [0.85, 6.19, 7.12], [1.8, 1.25, 5.67], [5.16, 5.36, 2.76], [9.02, 8.51, 6.82], [6.81, 4.68, 0.17], [1.31, 8.97, 3.03], [7.38, 7.81, 4.09], [7.03, 3.39, 4.36], [6.18, 5.68, 8.54], [9.54, 5.7, 3.78], [3.28, 3.51, 5.15], [1.4, 5.54, 9.98], [4.84, 8.32, 2.99], [5.0, 5.32, 5.46], [9.2, 5.52, 10.15], [2.1, 2.13, 0.01], [5.38, 8.38, 8.26], [10.79, 3.0, 3.34], [2.91, 6.93, 4.78], [10.69, 7.59, 5.14], [8.89, 9.5, 2.69], [7.52, 10.33, 8.38], [4.57, 10.32, 6.47], [4.05, 0.0, 1.27], [2.75, 0.74, 8.4]]}}, "density": {"method": "The volume that VASP's r²SCAN+rVV10 gave after the learned potential's quench.", "known_error": "It was 4% from the measured density (root mean square) in 45 oxide glasses and dense films.", "g_per_cm3": 7.33}, "thermal_conductivity": {"method": "Calculated by the harmonic theory of Allen and Feldman, in r²SCAN+rVV10 without spin, by our plane-wave PAW DFT code. That relaxed the cell's atoms again at its volume, to 0.003 eV/Å, and found its force constants by perturbation theory, at 500 eV and Γ. They were interpolated to 4×4×4 wavevectors, with the long-ranged forces of the Born charges. A mode's diffusivity sums its couplings to the others by the heat flux, and we gave that sum's delta function a Gaussian's standard deviation of 1.1 meV, which is four spacings of the lower half of the modes. The modes have Bose–Einstein statistics, and the structure is frozen at every temperature. Anharmonicity, the long free paths of sound waves, any electrons' heat and a film's interfaces are left out.", "known_error": "It usually reads low, and it failed its check on films. For about 55 bulk oxide glasses at room temperature, it gave a median 0.8 of the measured value, and 0.65 to 1.1 for eight in ten. About a quarter of those were measured as diffusivities, which we multiplied by our own heat capacities. For 19 oxide and nitride films the median was 0.8 too, but that range was 0.5 to 1.6, and it predicted the changes between one laboratory's films no better than assuming none. In–Zn and In–Ga–Zn oxides read 0.45 to 0.75, and no oxide of Hf or Zr could be checked. Other temperatures are nearly unchecked, and the cold values can be much lower still, as Si₃N₄'s was at 100 K.", "at_300_k_w_per_m_k": 0.824, "along_x_y_and_z_at_300_k_w_per_m_k": [0.807, 0.804, 0.862], "by_temperature_w_per_m_k": {"100 K": 0.389, "150 K": 0.552, "200 K": 0.676, "250 K": 0.763, "300 K": 0.824, "400 K": 0.899, "500 K": 0.94, "600 K": 0.964}}, "dielectric_response": {"method": "Perturbation theory in r²SCAN+rVV10 by our DFT code, on a shifted 2×2×2 mesh, with the ions' part from the harmonic modes at Γ. One soft mode can dominate that part in a cell.", "known_error": "These weren't themselves checked against measurements. In 356 oxide cells both constants were a median 2% above those of a method in VASP, whose static constant erred by about 25% against measured oxides. That one was 1.6 to 1.8 times too high for five of nine films with much La or Zr, and only 0.4 to 0.6 of the four highest measured constants, those of Nb₂O₅, SrTa₂O₆, LaLuO₃ and a bismuth borate.", "electronic_dielectric_constant": 3.87, "static_dielectric_constant": 19.5, "mean_born_charges_e": {"Hf": 4.76, "La": 4.21, "Mg": 2.12, "O": -2.34}}, "run_times": ["r²SCAN+rVV10 relaxation, perturbation theory with a field and Allen–Feldman sums in our DFT code (103 atoms): 780 s on 16 vCPUs (AMD EPYC)."]}